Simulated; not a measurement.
{"formula": "Mg4MnPt15", "space_group": "P4/mmm", "property": "orbital make-up of the electronic states", "method": {"name": "r²SCAN, with Löwdin's projections of the states", "program": "our DFT code", "known_error": "In our tests on 61 crystals, our DFT code and VASP agreed within 0.05 eV on a centre and 1 point on a share nine times in ten, but another choice of orbitals often changes a share by 10 to 60% of itself, and typically moves a centre by 0.1 eV, or by 0.3 for an early metal's d and 0.7 for a metal's p."}, "notes": ["Our DFT code projects the states on free atoms' orbitals, made orthogonal by Löwdin's method, and our own script averages over energy, so counts and shares are approximate.", "A shell's centre is the mean energy of the middle 80% of its filled states, over all its element's atoms, and its marks are the means around their 10% and 90% points. Its count includes its share of the bonds, so a formally empty shell has one too.", "Energies are from the Fermi level, and states are counted down to −12 eV. A shell may have gaps between its marks, so its centre is a mean and needn't be a level. Weight in a distant band can pull a mark far out, and the centre too.", "Densities of states are of both spins, and are converged to about 5%, except beside narrow peaks and in dips. Those at the Fermi level are averaged over about 0.1 eV, so beside a steep edge they take in its tail.", "The rest of the states lies in shells that aren't named, such as most elements' outer s, or in no orbital, as between the atoms. Most metals' empty p shells aren't projected on, so their neighbours' counts and shares take in part of that weight.", "These states are calculated without spin–orbit coupling, which would split Pt 5d.", "The remaining notes are on the crystal's structure and ground state.", "r²SCAN can give a metal moments that are too large, or that the real one lacks, and can choose the wrong order."], "caution": "The crystal's structure or ground state is in some doubt; see the notes after the results.", "values": {"filled_shells": {"Mn 3d": {"electrons_per_atom": 5.5, "centre_eV": -2.91, "lower_mark_eV": -5.3, "upper_mark_eV": -1.0}, "Pt 5d": {"electrons_per_atom": 9.1, "centre_eV": -3.37, "lower_mark_eV": -5.7, "upper_mark_eV": -1.1}}, "states_at_the_fermi_level_per_eV_per_atom": 0.84, "mean_states_per_eV_per_atom_in_ranges_from_the_fermi_level": {"−1.5 to 0 eV": 0.88, "−0.3 to 0 eV": 0.76, "0 to 0.3 eV": 0.8, "0 to 1.5 eV": 0.34}, "shares_at_the_fermi_level_percent": {"Pt 5d": 77, "Mn 3d": 2, "the rest": 21}, "states_at_the_fermi_level_per_eV_per_atom_of_its_element": {"Mn 3d": 0.27, "Pt 5d": 0.86}}, "structure": {"cell": {"a": 3.923, "c": 19.632}, "sites": [["Mg", "2g", 0, 0, 0.1998], ["Mg", "2g", 0, 0, 0.3999], ["Mn", "1a", 0, 0, 0], ["Pt", "1c", 0.5, 0.5, 0], ["Pt", "2e", 0, 0.5, 0.5], ["Pt", "2h", 0.5, 0.5, 0.1993], ["Pt", "2h", 0.5, 0.5, 0.3997], ["Pt", "4i", 0, 0.5, 0.0988], ["Pt", "4i", 0, 0.5, 0.2997]], "relaxed_in": "r²SCAN", "starting_structure": "a calculated one from the Alexandria database"}, "ground_state": {"method": "r²SCAN", "program": "our DFT code", "energy_above_hull_meV_per_atom": 0, "magnetic_order": "antiferromagnetic", "kind_of_order_is_decided_in_this_method": false}, "notes_on_the_results": {"notes": ["Within 1.5 eV of the Fermi level the density of states, per eV and atom and averaged over about 0.1 eV, is highest (1.60) at the lower end of that range. Within 1.5 eV of the Fermi level it is lowest (0.098) at +1.25 eV.", "The remaining notes are on the crystal's structure and ground state.", "The magnetic order is undecided, since the lowest states are too close to rank with confidence."]}, "run_times": {"this_property": ["Our DFT code, r²SCAN single point with density of states (40 atoms, 243 k-points, 867-point k-mesh for the density of states, spin-polarised): 11 min on 16 vCPUs (Intel Xeon)."]}}